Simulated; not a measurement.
{"formula": "CuCrO2", "space_group": "R-3m", "property": "relaxed structure and ground state", "method": {"name": "LAK", "program": "VASP 6.6.1", "in_general": "The crystal is relaxed with density functional theory in VASP, a plane-wave PAW code, using LAK, a meta-GGA functional, with spin. DFT starts from a learned potential's guess (PET-MAD or PET-OMat) where that lies near the starting structure, and from the starting structure too where the guess goes far. A few collinear magnetic orders are tried wherever a moment survives, and the relaxation keeps the starting symmetry unless such an order lowers it. All this is at 0 K, for perfectly ordered crystals, without zero-point energy, spin–orbit coupling, a Hubbard U or long-range dispersion forces. VASP gives the energies, forces and stresses, and our own optimiser moves the atoms and the cell, with the stress corrected for the finite cutoff."}, "caution": "Some of these results are doubtful; see the notes after them.", "values": {"volume_Å3_per_atom": 11.4, "density_g_per_cm3": 5.37, "formation_energy_eV_per_atom": -1.885, "band_gap_eV": 1.83, "least_direct_gap_eV": 2.28, "magnetic_order": "ferromagnetic", "net_spin_moment_μB_per_formula_unit": 3.0, "largest_atomic_spin_moment_μB": 2.5}, "structure": {"cell": {"a": 3.03, "c": 17.208}, "sites": [["Cu", "3a", 0, 0, 0], ["Cr", "3b", 0, 0, 0.5], ["O", "6c", 0, 0, 0.1085]], "relaxed_in": "LAK", "starting_structure": "a measured one from the Crystallography Open Database", "before_relaxation": {"space_group": "R-3m", "cell": {"a": 2.973, "c": 17.1}, "sites": [["Cu", "3a", 0, 0, 0], ["Cr", "3b", 0, 0, 0.5], ["O", "6c", 0, 0, 0.1079]]}}, "measured": ["Measured at an unlisted temperature: a = 2.973 Å and c = 17.100 Å (Zeitschrift für Kristallographie 211, 482, 1996; COD 8104066). The relaxed volume is 4.5% larger. In the measured cell, the relaxed fractional coordinates put every atom within 0.01 Å of its measured place."], "notes_on_the_results": {"notes": ["Relaxed CuCrO₂: space group R-3m, 4 atoms in the primitive cell, 11.40 Å³ per atom, 5.37 g/cm³", "Neighbours: Cu has 2 O at 1.87 Å (180° apart). Cr has 6 O at 2.02 Å [CrO₆ octahedron, angles 83 to 97°]. O has 1 Cu at 1.87 Å and 3 Cr at 2.02 Å. The shortest Cu–Cu distance is 3.03 Å, Cr–Cr 3.03 Å and Cu–Cr 3.36 Å.", "Formation energy: −1.885 eV per atom, from fcc Cu (space group Fm-3m), antiferromagnetic bcc Cr (space group Im-3m) and O₂ molecules.", "Magnetism: undecided, since the lowest states are too close to rank with confidence. One has opposed spins and no net moment, and the results here are for another, which is ferromagnetic, with a net moment of 3.00 μB per formula unit (μ₀M = 0.767 T). The moments within atomic spheres, whose radii are about 0.4 of each atom's shortest bond and so grow with it, are Cr 2.50 μB.", "No state is clearly lower than this one, of those found from eight collinear starts. On the structure relaxed from parallel spins, rougher runs with fewer k-points give the states these energies in meV per Cr, by the share of Cr–Cr pairs that are opposed: 1/3 at 3.03 Å, 2/3 at 5.25 Å and 1/6 at 6.00 Å, −1.5; none at 3.03 Å, none at 5.25 Å and all at 6.00 Å, −0.8; parallel, 0; 2/3 at 3.03 Å, 1/3 at 5.25 Å and 2/3 at 6.00 Å, +1.6. With each relaxed and with the full k-points, the best other state lies 1.5 meV per Cr lower. That is within these runs' error, and here parallel spins are shown. The gap depends on the order: in LAK and on the same k-points, the other state, with opposed spins and no net moment, has a gap that is 0.25 eV wider. The list leaves out further states, from +1.7 up.", "By our own fit to the orders' energies, the couplings compete. So a non-collinear order, which this search leaves out, may be lower.", "Band gap (LAK): 1.83 eV, indirect, from a point near k = (0.24, 0.38, 1) to a point near k = (0, 0.31, 0.96). Both edges belong to the majority spin. The least direct gap within one spin is 2.28 eV, at the zone-boundary point k = (0.5, 0, 0.5). Here k is in the reciprocal axes of the conventional cell."], "on_the_method": {"caveats": ["By our own fit to the orders' energies, the couplings compete. So a non-collinear order, which this search leaves out, may be lower."]}}, "run_times": {"this_calculation": ["VASP, LAK single point, 14 runs: from 32 s (4 atoms, 108 k-points, spin-polarised, light settings) to 8.8 min (16 atoms, 64 k-points, spin-polarised, light settings) on 4 vCPUs, summing to 37 min.", "VASP, LAK single point, 6 runs (spin-polarised): from 1.7 min (8 atoms, 240 k-points) to 20 min (16 atoms, 120 k-points) on 16 vCPUs, summing to 70 min.", "The learned potential PET-OMat, finite-difference Hessian to precondition DFT's relaxation, 4 runs: from 8 s (16 atoms) to 9 s (4 atoms) on 4 vCPUs, summing to 33 s.", "VASP, LAK relaxation (4 atoms, 108 k-points, spin-polarised, 4 steps): 2.9 min on 4 vCPUs (AMD EPYC).", "VASP, LAK relaxation, 5 runs (spin-polarised, 3 steps): from 2.9 min (8 atoms, 200 k-points) to 25 min (16 atoms, 36 k-points) on 16 vCPUs, summing to 54 min.", "VASP, LAK single point with band energies (4 atoms, 400 k-points, bands at 193 k-points, spin-polarised): 4.3 min on 4 vCPUs (AMD EPYC).", "Together these used 36 vCPU-hours."]}}